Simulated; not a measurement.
{"formula": "LaRu2As2", "space_group": "P4/nmm", "property": "orbital make-up of the electronic states", "method": {"name": "r²SCAN, with Löwdin's projections of the states", "program": "our DFT code", "known_error": "In our tests on 61 crystals, our DFT code and VASP agreed within 0.05 eV on a centre and 1 point on a share nine times in ten, but another choice of orbitals often changes a share by 10 to 60% of itself, and typically moves a centre by 0.1 eV, or by 0.3 for an early metal's d and 0.7 for a metal's p."}, "notes": ["Our DFT code projects the states on free atoms' orbitals, made orthogonal by Löwdin's method, and our own script averages over energy, so counts and shares are approximate.", "A shell's centre is the mean energy of the middle 80% of its filled states, over all its element's atoms, and its marks are the means around their 10% and 90% points. Its count includes its share of the bonds, so a formally empty shell has one too.", "Energies are from the Fermi level, and states are counted down to −12 eV, or −17 for La 5d, As 4s and As 4p. A shell may have gaps between its marks, so its centre is a mean and needn't be a level. Weight in a distant band can pull a mark far out, and the centre too.", "Densities of states are of both spins, and are converged to about 5%, except beside narrow peaks and in dips. Those at the Fermi level are averaged over about 0.1 eV, so beside a steep edge they take in its tail.", "The rest of the states lies in shells that aren't named, such as most elements' outer s, or in no orbital, as between the atoms. Most metals' empty p shells aren't projected on, so their neighbours' counts and shares take in part of that weight.", "The d shell of La is wide enough to take in part of the neighbours' states, so its weight in the filled states and at the Fermi level can be too high.", "The f shell of La is empty in the free atom, so its count is mixed in from other states, and its weight in the filled states and at the Fermi level depends much on the projection."], "values": {"filled_shells": {"La 5d": {"electrons_per_atom": 2.1, "centre_eV": -2.66, "lower_mark_eV": null, "upper_mark_eV": -0.3}, "La 4f": {"electrons_per_atom": 0.2, "centre_eV": -1.7, "lower_mark_eV": -5.0, "upper_mark_eV": -0.2}, "Ru 4d": {"electrons_per_atom": 7.4, "centre_eV": -2.29, "lower_mark_eV": -5.0, "upper_mark_eV": -0.7}, "As 4s": {"electrons_per_atom": 1.5, "centre_eV": -11.81, "lower_mark_eV": -12.5, "upper_mark_eV": -8.3}, "As 4p": {"electrons_per_atom": 3.4, "centre_eV": -4.26, "lower_mark_eV": -6.0, "upper_mark_eV": -1.4}}, "states_at_the_fermi_level_per_eV_per_atom": 0.63, "mean_states_per_eV_per_atom_in_ranges_from_the_fermi_level": {"−1.5 to 0 eV": 0.96, "−0.3 to 0 eV": 0.62, "0 to 0.3 eV": 0.51, "0 to 1.5 eV": 0.51}, "shares_at_the_fermi_level_percent": {"Ru 4d": 49, "La 5d": 20, "As 4p": 19, "La 4f": 3, "As 4s": 3, "the rest": 6}, "states_at_the_fermi_level_per_eV_per_atom_of_its_element": {"La 5d": 0.62, "La 4f": 0.1, "Ru 4d": 0.77, "As 4s": 0.048, "As 4p": 0.3}}, "structure": {"origin_choice": 2, "cell": {"a": 4.35, "c": 9.749}, "sites": [["La", "2c", 0.25, 0.25, 0.2573], ["Ru", "2a", 0.75, 0.25, 0], ["Ru", "2c", 0.25, 0.25, 0.619], ["As", "2b", 0.75, 0.25, 0.5], ["As", "2c", 0.25, 0.25, 0.8734]], "relaxed_in": "r²SCAN", "starting_structure": "a calculated one from the Alexandria database"}, "ground_state": {"method": "r²SCAN", "program": "our DFT code", "energy_above_hull_meV_per_atom": 65, "magnetic_order": "none"}, "notes_on_the_results": {"notes": ["Part of La 5d lies far down, among the s bands, which pull its lower mark down to −8.9 eV, so that isn't given as a value.", "Within 1.5 eV of the Fermi level the density of states, per eV and atom and averaged over about 0.1 eV, is highest (1.95) at the lower end of that range. Within 1.5 eV of the Fermi level it is lowest (0.38) at +0.55 eV.", "The remaining notes are on the crystal's structure and ground state.", "Another structure of this formula, one from the Materials Project in space group I4/mmm, lies 57 meV per atom below the crystal."]}, "run_times": {"this_property": ["Our DFT code, r²SCAN single point with density of states (10 atoms, 256 k-points, 1,575-point k-mesh for the density of states): 27 s on 16 vCPUs (Intel Xeon)."]}}